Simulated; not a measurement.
{"formula": "ZnFeAlO4", "space_group": "Imma", "property": "lattice thermal conductivity", "of": {"temperature_K": 300}, "method": {"name": "the phonons' Boltzmann equation with three-phonon, four-phonon and isotope scattering but none by spins, and wave-like tunnelling between branches, on forces from r²SCAN+U", "program": "The DFT code, phono3py 4.13 and FourPhonon 1.3, with our own scripts for the force constants", "known_error": "In our test of r²SCAN near 300 K on 44 crystals that are bonded in three dimensions, it lay typically 13% above single crystals' measured values and 50% above polycrystals', and one in ten was off by a factor of 2. None of those was a metal or a magnet, or held hydrogen."}, "notes": ["The conductivity is a mean over directions, for the perfect lattice as it is at 0 K, whether or not that survives to this temperature.", "The force constants were fitted to the forces in 50 randomly displaced supercells, with Born charges found by perturbation theory with PBEsol+U, on the crystal as relaxed in that, with a U of 3.5 eV on Fe.", "The forces are those of the antiferromagnetic state that was calculated, at 0 K. Heat that the spins carry is left out, and so is their scattering of phonons. That scattering would lower the lattice's part, above all where the spins are disordered. In our test at 300 K, MnF₂, MnO and MnTe, and NiO and Fe₂O₃ with a U, came out at 0.7 to 1.4 times their measured conductivities, but Cr₂O₃ at 3.4 times.", "The strongest bonds set the cubic forces' share, which says little of a loosely held atom.", "The carriers' medians are weighted by the heat that each mode carries, and that of the free path needn't be the product of the other two. These medians follow whichever modes still carry the heat, so more scattering can raise them.", "Branches are counted from the lowest at each wavevector.", "The phonons' mesh has 630 wavevectors, and a listed mode's share of the heat is that of all its equivalent wavevectors together. The modes nearest Γ also stand for the longer waves that the mesh misses, so their shares, and those of the lowest frequencies, depend on the mesh.", "Tunnelling between branches is in the conductivity, and is left out of the shares of the heat and of the medians.", "The crystal is taken as perfectly ordered, and any mixing of its elements on one kind of site, as in a solid solution, would usually lower the conductivity, and greatly if their masses differ widely.", "An element's sites are numbered in the order in which the structure lists them.", "The heat capacity and the diffusivity too are the vibrations' alone.", "Wavevectors q are in the reciprocal axes of the conventional cell.", "The remaining notes are on the crystal's structure and ground state.", "In our tests on oxides, the gap in r²SCAN with a U missed measured ones by 0.5 eV on average, and was about as often too wide as too narrow.", "r²SCAN+U can choose the wrong magnetic order, or give one to a crystal that really has none."], "structure": {"cell": {"a": 5.88, "b": 5.791, "c": 8.305}, "sites": [["Zn", "4e", 0, 0.25, 0.6242], ["Fe", "4c", 0.25, 0.25, 0.25], ["Al", "4a", 0, 0, 0], ["O", "8h", 0, 0.0149, 0.2297], ["O", "8i", 0.2182, 0.25, 0.0064]], "relaxed_in": "r²SCAN+U (U = 2.5 eV on Fe)", "starting_structure": "a guess, made by putting other elements into another crystal's structure, and relaxing or resizing it with learned potentials"}, "values": {"conductivity_W_per_m_K": 22, "conductivity_by_axis_W_per_m_K": {"a": 22, "b": 22, "c": 22}, "isotopically_pure_conductivity_W_per_m_K": 22, "conductivity_in_100_nm_grains_W_per_m_K": 10, "conductivity_by_axis_within_one_100_nm_grain_W_per_m_K": {"a": 10, "b": 10, "c": 9.1}, "frequency_below_which_heat_is_carried_in_100_nm_grains_cm-1": {"50%": 109, "90%": 284}, "percent_of_heat_by_the_lowest_three_branches_in_100_nm_grains": 69, "lattice_thermal_diffusivity_mm2_per_s": 7.3, "isochoric_heat_capacity_MJ_per_m3_K": 2.99, "heat_carriers": {"median_free_path_nm": 130, "median_speed_km_per_s": 4.1, "median_lifetime_ps": 28, "percent_of_heat_capacity_that_carries_half_the_heat": 0.51}, "frequency_below_which_heat_is_carried_cm-1": {"50%": 78, "90%": 220}, "percent_of_heat_by_frequency_cm-1": {"0 to 50": 25, "50 to 100": 41, "100 to 150": 20, "150 to 200": 3, "200 to 250": 5, "250 to 300": 3, "over 300": 4}, "percent_of_heat_by_branch": {"1": 26, "2": 36, "3": 24, "4": 1, "5": 0, "6": 0, "7 to 42": 13}, "modes_that_carry_the_most_heat": [{"branch": 3, "at": "q = (1/7, 0, 0)", "equivalent_wavevectors": 2, "frequency_cm-1": 66, "speed_km_per_s": 7.9, "lifetime_ps": 60, "percent_of_heat": 3.3}, {"branch": 2, "at": "q = (0, 1/9, 0)", "equivalent_wavevectors": 2, "frequency_cm-1": 31, "speed_km_per_s": 4.8, "lifetime_ps": 210, "percent_of_heat": 3.0}, {"branch": 2, "at": "q = (1/7, 1/9, 1/5)", "equivalent_wavevectors": 8, "frequency_cm-1": 62, "speed_km_per_s": 4.5, "lifetime_ps": 58, "percent_of_heat": 3.0}, {"branch": 3, "at": "q = (0, 1/9, 0)", "equivalent_wavevectors": 2, "frequency_cm-1": 51, "speed_km_per_s": 7.8, "lifetime_ps": 78, "percent_of_heat": 3.0}, {"branch": 3, "at": "q = (0, 1/9, 1/5)", "equivalent_wavevectors": 4, "frequency_cm-1": 83, "speed_km_per_s": 7.7, "lifetime_ps": 36, "percent_of_heat": 2.9}, {"branch": 2, "at": "q = (1/7, 0, 0)", "equivalent_wavevectors": 2, "frequency_cm-1": 39, "speed_km_per_s": 4.7, "lifetime_ps": 150, "percent_of_heat": 2.9}, {"branch": 2, "at": "q = (0, 0, 1/5)", "equivalent_wavevectors": 2, "frequency_cm-1": 39, "speed_km_per_s": 4.8, "lifetime_ps": 140, "percent_of_heat": 2.8}, {"branch": 1, "at": "q = (0, 0, 1/5)", "equivalent_wavevectors": 2, "frequency_cm-1": 38, "speed_km_per_s": 4.5, "lifetime_ps": 150, "percent_of_heat": 2.7}], "heat_capacity_weighted_anharmonic_linewidth_percent_of_frequency": 1.3, "cubic_forces_at_classical_thermal_displacements_percent_of_harmonic": 14, "four_phonon_percent_of_heat_carrying_phonons_scattering": 3, "tunnelling_percent_of_conductivity": 2}, "ground_state": {"method": "r²SCAN+U", "program": "dft", "energy_above_hull_meV_per_atom": 13, "magnetic_order": "antiferromagnetic"}, "notes_on_the_results": {"notes": ["The conductivity would be 3% higher without four-phonon scattering, and unchanged in the relaxation-time approximation.", "Our own correction for the longest sound waves, which phono3py's mesh samples poorly, gives 17% of the conductivity.", "The grains' walls are taken to scatter every phonon. The conductivity in grains includes 0.42 W/(m K) of tunnelling, which was calculated again with the walls' scattering added to the modes' widths. The values by axis within one grain include tunnelling.", "By the fitted force constants, the lowest optical mode at Γ is 148 cm⁻¹, with 78% of its kinetic energy on Fe and 13% on Al; and the lowest mode of the waves that double the cell, at q = (0, 1/2, 1/2), is 100 cm⁻¹, moving the atoms mostly along a, with 51% of its kinetic energy on Fe, 25% on Zn and 20% on O (14% on O1). A mode can be low because its atoms are heavy, so these shares needn't show which atom is held most loosely.", "A separate calculation of its harmonic spectrum, by frozen waves, found no imaginary mode at its own wavevectors."]}, "run_times": {"this_property": ["Drawing of randomly displaced supercells: 3 s on 4 vCPUs (AMD EPYC).", "r²SCAN+U single point, 54 runs (spin-polarised): from 13 s (84 atoms, 4 k-points) to 78 s (140 atoms, 2×2×2 k-mesh) on 16 vCPUs (AMD EPYC), summing to 29 min.", "PBEsol+U single point (28 atoms, 36 k-points, spin-polarised): 12 s on 4 vCPUs (AMD EPYC).", "PBEsol+U single point (28 atoms, 150 k-points, spin-polarised): 13 s on 16 vCPUs (AMD EPYC).", "PBEsol+U relaxation (28 atoms, 36 k-points, spin-polarised, 5 steps): 11 s on 16 vCPUs (AMD EPYC).", "PBEsol+U single point with band energies, 2 runs (28 atoms, 150 k-points, spin-polarised): 18 s (bands at 19 k-points) and 25 s (bands at 73 k-points) on 16 vCPUs (AMD EPYC).", "PBEsol+U DFPT permittivity and Born charges with their ground state (28 atoms, 90 k-points, further k-points of its own for the field's response, spin-polarised): 1.7 min on 16 vCPUs (AMD EPYC).", "phono3py and FourPhonon, phonon Boltzmann transport with three-phonon scattering and randomly sampled four-phonon processes, after a fit of force constants to given forces (14 atoms, 630 three-phonon q-points): 3.6 min on 16 vCPUs (Intel Xeon).", "Together these used 9.5 vCPU-hours."]}}